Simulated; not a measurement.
{"formula": "Cs2Mg(SCN)4·2H2O", "space_group": "C2/c", "property": "band gap under pressure", "method": {"name": "r²SCAN+rVV10, from cells of slightly less and more volume with the shape and atoms relaxed, at 0 K", "program": "dft", "known_error": "In our tests of r²SCAN on nine mostly stiff crystals without moments, the gap's dE/d ln V was on average 1.0 eV from the measured one and its dE/dP 7 meV per GPa, though a soft crystal's error per GPa can be many times that."}, "notes": ["The remaining notes are on the crystal's structure and ground state.", "The gap in r²SCAN+rVV10 is typically 20 to 30% too narrow, by our tests."], "values": {"gap_slope_with_pressure_meV_per_GPa": -74.1, "gap_slope_with_log_volume_eV": 1.41, "least_direct_gap_slope_with_log_volume_eV": 1.45, "hydrostatic_bulk_modulus_GPa": 19.1}, "structure": {"cell": {"a": 15.512, "b": 11.355, "c": 11.187, "beta": 133.22}, "sites": [["Cs", "8f", 0.1472, 0.3679, 0.1597], ["Mg", "4a", 0, 0, 0], ["C", "8f", 0.0973, 0.2413, 0.4668], ["C", "8f", 0.2422, 0.1211, 0.117], ["O", "8f", 0.1078, 0.0525, 0.7471], ["N", "8f", 0.0553, 0.1512, 0.4578], ["N", "8f", 0.1484, 0.0911, 0.0616], ["H", "8f", 0.108, 0.1349, 0.772], ["H", "8f", 0.1119, 0.0067, 0.8238], ["S", "8f", 0.1267, 0.3417, 0.8045], ["S", "8f", 0.1523, 0.3674, 0.4817]], "relaxed_in": "r²SCAN+rVV10", "starting_structure": "a calculated one from the Materials Cloud three-dimensional crystals database, as copied in the data set Massive Atomic Diversity"}, "ground_state": {"method": "r²SCAN+rVV10", "program": "dft", "energy_above_hull_meV_per_atom": 99, "band_gap_eV": 4.29, "magnetic_order": "none"}, "notes_on_the_results": {"notes": ["With 2% less and more volume (steps of 0.02 in ln V), and the shape and atoms relaxed, the pressure changes by +0.41 and −0.36 GPa, which is a bulk modulus of 19.1 GPa. Each 1% of volume changes a by 0.23%, b by 0.25% and c by 0.36%, and the angles too.", "The r²SCAN+rVV10 gap changes by −28 meV when squeezed and by +29 meV when stretched, so dE/d ln V is 1.41 eV and dE/dP is −74.1 meV per GPa.", "The least direct gap changes by −29 meV when squeezed and by +29 meV when stretched, so its dE/d ln V is 1.45 eV and its dE/dP is −75.7 meV per GPa."]}, "run_times": {"this_property": ["r²SCAN+rVV10 relaxation in a fixed cell, 7 runs (42 atoms, 60 k-points): from 36 s (4 steps) to 1.9 min (6 steps) on 16 vCPUs (Intel Xeon), summing to 8.0 min.", "r²SCAN+rVV10 single point with band energies, 3 runs (42 atoms, 16 k-points, bands at 46 k-points): 15 to 31 s each on 16 vCPUs, summing to 77 s.", "Together these used 2.5 vCPU-hours."]}}